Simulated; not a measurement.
{"step": "Al(CH3CH(CH2)CH3)3Br* → Al(CH3CH(CH2)CH3)3* + Br*", "abbreviations": {"CH3CH(CH2)CH3": "isobutyl, C4H9"}, "face": "Al₃Ta(110)", "about": "Part of a network of reactions for the thermal atomic layer deposition of Al3Ta on itself. The slab was cut from the crystal at rev-vdW-DF2's lattice (a = 3.846, c = 8.550 Å), and is 8.1 Å thick, with its lowest 57% of atoms held and Al outermost. In rev-vdW-DF2 it had the lowest surface energy of 23 endings of 9 low-index faces that aren't polar, each in its smallest cell, at chemical potentials midway between those of the film's equilibria with its two neighbouring solids. In rev-vdW-DF2's tests of this slab with Cl, CO and an adatom, a finer k-mesh than the energies' moved an energy of adsorption by up to 0.01 eV (0.7%), a wider cell (where the site was the same) by 0.01 eV (0.6%), and more held layers by 0.04 eV (2.3%), where the percentages are of those energies' mean size.", "method": "Plane-wave PAW DFT in our DFT code. rev-vdW-DF2 made the structures and vibrations, from starts that learned potentials proposed, and r²SCAN+rVV10, optB88-vdW and RPBE are single points on those structures. optB88-vdW is close kin to rev-vdW-DF2, so their agreement shows little, and RPBE has no dispersion, so it binds large fragments too weakly. A star marks what is adsorbed. Each fragment is alone in its cell on a clean face, where a film that grows is crowded and rough. Energies are electronic, with no zero-point energy unless they say so. The slab is Al88Ta24, with its lowest 64 atoms held, in a cell of 1.86 nm² by 30 Å, with a dipole correction. Its k-mesh is 2×2 shifted for structures and 3×3 shifted for energies, which are extrapolated from a Gaussian smearing of 0.2 eV. Each energy had a search for lower electronic states. rev-vdW-DF2's also tested for a magnet, and the other methods have spin only where it found one. Wavenumbers are with the slab held still, so by the reduced mass the stretch of a bond to one of its atoms is too low, by up to about half where that atom is much the lighter. Reactants and products are each at their lowest found, and apart, from runs that aren't among those timed here. For a metal complex that any cycle doses, a whole silane, H2, O2, O3 and N2O, that is only among the forms in which it lands from the gas. Atoms count as bonded within 1.22 times the sum of their covalent radii plus 0.1 Å, and hollows of different stacking aren't told apart.", "search": "The learned potential PET-MAD began 18 scans and 40 guesses with the bonds half made, and refined the lowest, which it also tried at 24 other places. Another learned potential climbed from 32 copies of the lowest tops. DFT tried 4 of the lowest paths, and a lower one may exist. Moves between sites and conformers are taken to be faster than the step. One calculator jumped between all these structures, which is the likely cause of any warning on its trajectory's energy.", "known_errors": ["Against 15 barriers of small molecules on Ru, Rh, Ir and NiAl, derived from measurements (three are those of functionals that match molecular beams, one of them RPBE), the mean absolute error was 0.41 eV (46% of the mean size) in rev-vdW-DF2, 0.50 (55%) in r²SCAN+rVV10, 0.35 (39%) in optB88-vdW and 0.16 (18%) in RPBE. On average rev-vdW-DF2 put the 7 from the gas 0.56 eV (77%) too low, the 5 splittings on the surface 0.29 eV (31%) too low and the 3 recombinations 0.28 eV (22%) too high. In rev-vdW-DF2, 29 differences between them of over 0.2 eV (0.87 on average) were 58% off, and 86% had the right sign. So rev-vdW-DF2 missed our pass mark (0.2 eV and 25%, with differences under 50% off and 85% right in sign). RPBE met it. Trends between faces are barely tested. No measured case had a halogen, a precursor or a large ligand, or was on Mo or a silicide.", "In all 26 whole reactions that were checked against tabulated enthalpies (of metal halides, carbonyls and RuO₄), all four methods put the way from the gaseous precursor to the film too far uphill, by a mean 1.6 to 1.9 eV a molecule (47% to 57% of the mean size). Their spread doesn't show this error, and how it's shared among the steps is unknown.", "A random 162 steps were searched again on PET-MAD alone, about three times as hard and from another seed. In rev-vdW-DF2 its top was over 0.1 eV lower (about 14% of a typical barrier) in 24, and that much higher in 11. Only 10 of the lower ones were converged saddles that lead to the products, and those were at most 0.5 eV lower.", "As a test of the program alone, VASP made r²SCAN+rVV10 single points on the same structures for 1099 steps of smaller fragments without spin. Its barriers differed from our DFT code's by a mean 0.004 eV (0.6% of their mean size), and by at most 0.03."], "outcome": "The top is a saddle that was converged on DFT's forces, with a negative curvature along its mode. DFT relaxations from its two sides gave the structures before and after it. Those could stop at 0.05 eV/Å, so either may be a shelf and no true minimum.", "top_above_the_reactants_eV": {"rev-vdW-DF2": 0.43, "r²SCAN+rVV10": 0.46, "optB88-vdW": 0.41, "RPBE": 0.33, "range": "0.13 eV, 32% of their mean size (0.05 eV without RPBE)"}, "reaction_energy_eV": {"rev-vdW-DF2": -0.01, "r²SCAN+rVV10": -0.07, "optB88-vdW": 0.12, "RPBE": 0.27, "range": "0.34 eV, 289% of their mean size (0.19 eV without RPBE)", "signs": "differ"}, "rates": {"about": "By transition-state theory, at kT/h over the highest in free energy of the top and the two sides, with no tunnelling, diffusion or count of equivalent paths. Where two fragments meet, a constant is per site, and is to be multiplied by both coverages. The adsorbate's atoms vibrate harmonically on a rigid slab, with imaginary modes and those under 50 cm⁻¹ raised to that, which understates the entropy of what is loosely bound.", "°C": [200, 300, 400], "forward": {"rev-vdW-DF2_zero_point_change_to_the_top_eV": 0.03, "rev-vdW-DF2_prefactor_over_the_top_at_300_°C_per_s": "4.3e+12", "log10_rate_constant_per_s": {"rev-vdW-DF2": [7.8, 8.6, 9.2], "r²SCAN+rVV10": [7.4, 8.3, 9.0], "optB88-vdW": [7.9, 8.8, 9.3], "RPBE": [8.8, 9.5, 10.0], "range": [1.4, 1.2, 1.0], "range_without_RPBE": [0.5, 0.5, 0.3]}}, "backward": {"rev-vdW-DF2_zero_point_change_to_the_top_eV": 0.0, "rev-vdW-DF2_prefactor_over_the_top_at_300_°C_per_s": "8.2e+12", "log10_rate_constant_per_s": {"rev-vdW-DF2": [8.2, 9.0, 9.6], "r²SCAN+rVV10": [7.2, 8.2, 8.9], "optB88-vdW": [9.7, 10.3, 10.7], "RPBE": [12.2, 12.3, 12.4], "range": [5.0, 4.1, 3.5], "range_without_RPBE": [2.5, 2.1, 1.8]}}}, "in_rev-vdW-DF2": {"apart": {"Al(CH3CH(CH2)CH3)3Br*": "Br to 1 Al", "Al(CH3CH(CH2)CH3)3*": "Al to 2 Al and 1 Ta; C to 1 Al", "Br*": "Br to 2 Al"}, "along_the_path": {"before": {"eV_against_the_top_on_the_structures_mesh": -0.12, "parting_Al1–Br2_Å": 2.71, "bonded": "Br to 1 Al"}, "top": {"eV_against_the_top_on_the_structures_mesh": 0.0, "parting_Al1–Br2_Å": 3.35, "bonded": "Br to 2 Al"}, "after": {"eV_against_the_top_on_the_structures_mesh": -0.14, "parting_Al1–Br2_Å": 4.38, "bonded": "Br to 2 Al"}}, "at_the_top": {"bonds_to_the_slab_Å": {"Br2–Al(s)": [2.5, 2.83]}, "own_bonds_Å": {"Al1–C3": 1.99, "C3–C6": 1.54, "C6–C8": 1.53, "C6–C12": 1.53, "Al1–C16": 1.99, "C16–C19": 1.55, "C19–C21": 1.53, "C19–C25": 1.53, "Al1–C29": 2.0, "C29–C32": 1.55, "C32–C34": 1.53, "C32–C38": 1.53}, "bader_charge_e": -0.89, "bader_charges_e": {"Al1": 2.21, "Br2": -0.79, "C3": -0.68, "C6": 0.09, "C8": 0.02, "C12": 0.02, "C16": -0.68, "C19": 0.08, "C21": 0.02, "C25": 0.02, "C29": -0.66, "C32": 0.08, "C34": 0.01, "C38": 0.02}, "work_function_eV": {"clean": 4.01, "with_it": 4.11}, "largest_move_of_a_slab_atom_Å": 0.09, "wavenumbers_cm-1": "32i 11i 30 33 42 46 50 56 61 64 76 79 83 91 113 122 132 144 169 207 228 247 249 254 259 275 282 311 343 347 367 373 383 409 422 483 538 582 612 653 659 702 790 794 801 890 899 901 922 931 932 940 942 951 978 994 1003 1009 1014 1052 1118 1137 1150 1156 1162 1167 1177 1178 1187 1275 1290 1295 1297 1306 1321 1338 1339 1348 1357 1363 1365 1379 1388 1388 1430 1430 1431 1433 1436 1441 1443 1449 1451 1451 1452 1455 2701 2818 2867 2875 2884 2888 2897 2909 2910 2913 2914 2920 2927 2931 2954 2960 2971 2976 2977 2977 2985 2992 2994 2997 2999 3000 3000", "structure_Å": "Al1 0.00 0.00 3.97; Br2 2.92 0.06 2.32; C3 0.49 -1.87 4.44; H4 -0.47 -2.42 4.47; H5 1.03 -2.28 3.56; C6 1.29 -2.18 5.72; H7 1.36 -3.28 5.83; C8 0.57 -1.64 6.96; H9 -0.45 -2.05 7.03; H10 1.10 -1.90 7.88; H11 0.49 -0.54 6.92; C12 2.72 -1.64 5.66; H13 3.29 -1.92 6.56; H14 3.26 -2.02 4.78; H15 2.73 -0.54 5.59; C16 0.81 1.71 4.58; H17 1.86 1.51 4.83; H18 0.34 2.02 5.54; C19 0.72 2.89 3.58; H20 0.72 2.48 2.54; C21 -0.58 3.68 3.75; H22 -0.63 4.50 3.01; H23 -0.63 4.13 4.75; H24 -1.47 3.05 3.61; C25 1.93 3.81 3.67; H26 2.00 4.26 4.68; H27 1.87 4.63 2.94; H28 2.87 3.26 3.49; C29 -1.78 0.20 3.08; H30 -2.05 -0.74 2.56; H31 -1.73 0.99 2.30; C32 -2.89 0.54 4.10; H33 -2.55 1.39 4.72; C34 -4.20 0.98 3.42; H35 -4.03 1.84 2.76; H36 -4.61 0.15 2.82; H37 -4.97 1.26 4.16; C38 -3.16 -0.64 5.04; H39 -2.26 -0.92 5.61; H40 -3.47 -1.52 4.47; H41 -3.95 -0.40 5.77; Al(s) 4.41 -0.70 0.05; Al(s) 2.25 0.98 0.09"}}, "notes": ["Whatever has over nine atoms other than H is in a wider cell than the rest. Each energy is taken against its own cell's clean slab."], "run_times": ["a search for a fragment's poses with the learned potential PET-MAD (153 atoms): 2,413 s on 16 vCPUs (Intel Xeon).", "a search for a step's saddles with the learned potential PET-MAD (153 atoms): 2,548 s on 16 vCPUs (AMD EPYC).", "rev-vdW-DF2 search for a saddle and its ends in our DFT code, with the learned potential PET-MAD choosing the steps, 2 runs (153 atoms): 1,478 to 7,677 s each on 16 vCPUs (AMD EPYC, Intel Xeon).", "rev-vdW-DF2 relaxation of a slab in our DFT code (112 atoms): 74 s on 16 vCPUs (AMD EPYC).", "rev-vdW-DF2 single point on a slab in our DFT code, with a search for lower electronic states, 2 runs (112 atoms): 42 to 542 s each on 16 vCPUs (AMD EPYC, Intel Xeon).", "r²SCAN+rVV10 single point on a slab in our DFT code, with a search for lower electronic states, 2 runs (112 to 153 atoms): 644 to 738 s each on 16 vCPUs (Intel Xeon).", "optB88-vdW single point on a slab in our DFT code, with a search for lower electronic states, 2 runs (112 to 153 atoms): 121 to 254 s each on 16 vCPUs (AMD EPYC, Intel Xeon).", "RPBE single point on a slab in our DFT code, with a search for lower electronic states, 2 runs (112 to 153 atoms): 93 s each on 16 vCPUs (AMD EPYC, Intel Xeon).", "searches for saddles and their ends with a learned potential, and not DFT (153 atoms): 16 s on one shared H100.", "a run of our DFT code that needed more memory (153 atoms): 367 s on 16 vCPUs (AMD EPYC).", "rev-vdW-DF2 single point on a slab in our DFT code, with a search for lower electronic states (153 atoms): 347 s on 32 vCPUs (Intel Xeon).", "rev-vdW-DF2 force constants of an adsorbate by finite differences in our DFT code, 7 runs (153 atoms): 1,138 to 2,405 s each on 16 vCPUs (AMD EPYC, Intel Xeon)."]}